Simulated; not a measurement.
{"formula": "Na3Sm3HfS8", "space_group": "R-3m", "property": "band gap", "method": {"name": "HSE06, without phonons or spin–orbit coupling, but for the values that name the coupling", "program": "our DFT code", "known_error": "In our tests on six semiconductors with 4f electrons in the core, HSE06's gap was narrower than the measured one, mostly an edge of absorption, by 0.35 eV on average and by up to 0.6."}, "notes": ["Real 4f levels can lie within the gap, and absorb light below it.", "The remaining notes are on the crystal's structure and ground state.", "Sm is calculated as trivalent, with its 4f electrons held in the core, so their moment and levels are left out. Its PAW file is pslibrary's, regenerated with an added f projector that was set by agreement with VASP.", "Sm's empty 4f level may really lie below the conduction band, and narrow the gap.", "The ground state's values with spin–orbit coupling are our DFT code's without it, plus the changes that VASP finds in r²SCAN, since our DFT code can't add it with our PAW files that hold 4f electrons in the core."], "values": {"band_gap_eV": 2.78, "gap_type": "direct", "valence_top_at": "Γ", "conduction_bottom_at": "Γ", "least_direct_gap_eV": 2.78, "band_gap_with_spin_orbit_eV": 2.72, "least_direct_gap_with_spin_orbit_eV": 2.72}, "structure": {"cell": {"a": 7.985, "c": 19.98}, "sites": [["Na", "9d", 0.5, 0, 0.5], ["Sm", "9e", 0.5, 0, 0], ["Hf", "3a", 0, 0, 0], ["S", "6c", 0, 0, 0.2554], ["S", "18h", 0.1541, 0.8459, 0.073]], "relaxed_in": "r²SCAN", "starting_structure": "a calculated one from the Alexandria database"}, "ground_state": {"method": "r²SCAN", "program": "our DFT code", "energy_above_hull_meV_per_atom": 9, "band_gap_eV": 2.24, "band_gap_with_spin_orbit_eV": 2.18, "magnetic_order_without_4f_moments": "none"}, "notes_on_the_results": {"notes": ["The gap with spin–orbit coupling is HSE06's, less the 0.06 eV that the coupling takes from the gap in VASP's r²SCAN on this structure. That is only an estimate. The least direct gap with it is estimated in the same way. The coupling can't be added in our DFT code, since our PAW files with 4f electrons in the core are only scalar-relativistic."]}, "run_times": {"this_property": ["Our DFT code, HSE06 single point with band energies (15 atoms, 3×3×3 k-mesh, bands at 3 k-points): 1.9 min on 16 vCPUs (Intel Xeon)."]}}